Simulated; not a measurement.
{"subject": "Diffusion of one W adatom on Mo(110) with In in a quarter of its top layer", "series": ["Adatoms on Mo(110) with In in a quarter of its top layer, in which the adatom changes", "W adatoms on Mo(110), with a solute in a quarter of its top layer, in which the solute changes"], "substrate": "The cell has In₄Mo₆₀ and one adatom, in 10.89 × 10.89 Å at 109°, and is 22.2 Å high. It was cut from the bcc crystal (a = 3.143 Å in r²SCAN+rVV10), with close-packed rows along x, and its lowest 32 atoms are held. The added element's arrangement is a chosen model, p(2×2), and wasn't compared with others, such as mixed, clustered or misfitted ones. The clean slab was relaxed in each semilocal method, also from one random shake, which found nothing lower by over 0.02 eV. No other reconstruction was tried, whatever the real face does.", "method": {"r²SCAN+rVV10": "Plane-wave PAW in the DFT code, with a cutoff of 450 eV (the middle of a smooth one), 3 × 3 k-points centred on Γ, Gaussian smearing of 0.15 eV extrapolated to zero, and a dipole correction. Spin is collinear, with a free moment. Each site and saddle is converged to 0.03 eV/Å on DFT's own forces, and each saddle's DFT curvature along its path is negative or nearly zero, unless a doubt says otherwise. Forces had an SCF tolerance of 1e-6 eV an atom, which is looser than the default. Each energy had the default, and the program's search for lower electronic states.", "PBEsol": "Converged in the same way at its own lattice constant (-0.4%), with a cutoff of 420 eV. Its points began at r²SCAN+rVV10's, and it had no search of its own for other sites or paths.", "RPBE": "Converged in the same way at its own lattice constant (+1.0%), with a cutoff of 420 eV. Its points began at r²SCAN+rVV10's, and it had no search of its own for other sites or paths.", "search": "The learned potential PET-MAD-S v1.6.0 and then PET-OMAD-S v1.0.0, corrected to this case's 34 r²SCAN+rVV10 points, proposed the structures. From 14 unlike places it found 2 sites and traced 4 paths between sites, and 2 exchanges with one surface atom, of which DFT followed the lowest if it came within about 0.6 eV of the hops. Every energy here is DFT's, but which sites a saddle joins, and the stability of each point in other directions, rest on that corrected potential.", "left_out": "The energies have no zero-point or thermal part, and no spin–orbit coupling. The cell is neutral, and the surface has no defects but those named."}, "known_errors": ["No measurement on a strained, capped, alloyed or partly covered metal was compared. Against 87 measured barriers on flat faces, mostly of metals, r²SCAN+rVV10's median error is 26% (0.08 eV), more often too high than too low, which misses our mark of 20%. Between cases that share an adatom or a substrate and differ by over 0.1 eV, it has the right order in 169 of 186 pairs, with a mean error of 47% of the mean difference. The measurements have errors too, and those of different laboratories sometimes differ severalfold. On the 67 that all three have, the median errors are 25% in r²SCAN+rVV10, 26% in PBEsol and 19% in RPBE.", "Against 26 measured adsorption energies of metal atoms, nearly all on metals, r²SCAN+rVV10's median error is 26% (0.53 eV; always guessing the measured median gives 15%), and it binds too strongly in 21. That misses our mark of 10%.", "A harder search from other starts, begun on another potential, was made for 24 random cases of this sort. It changed none of 31 barriers by over 0.03 eV, and 2 more had a value in only one of the searches. Rearranged structures are only met by chance, and it met one over 0.1 eV below the usual search's lowest in 1 of those cases. In one its lowest site was 1.6 eV (20%) higher.", "In 15 random cases on flat metals, two more layers with a finer k-mesh and more vacuum changed barriers by a mean of 0.01 eV (2% of their mean size) and at most 0.03 eV, and adsorption energies by a mean of 0.04 eV (1% or less of their mean size) and at most 0.14 eV. In 1 case the larger cell gave no barrier. In one more the two cells' lowest sites were unlike structures, 2.8 eV apart.", "In 11 random cases on flat metals, a wider cell changed barriers by a mean of 0.01 eV (3% of their mean size) and at most 0.07 eV, and adsorption energies by a mean of 0.04 eV (1% of their mean size) and at most 0.11 eV. In one more the two cells' lowest sites were unlike structures, 1.1 eV apart."], "meanings": "An adsorption energy is from the clean slab and the free atom, and is negative where the atom binds. A barrier for hopping is the highest saddle on the lowest route that was found from the adatom's lowest site to a copy of it, less that site's energy. A structure counts as rearranged, and not as a site, if an atom of the slab has left its place, or if the adatom lies over 2 Å below where it would touch the slab from above (by covalent radii). In an exchange the adatom takes a surface atom's place, and that atom becomes the adatom. Its barrier also counts from the lowest site.", "energies_eV": {"barrier for hopping, in the easiest direction": {"r²SCAN+rVV10": 2.289, "PBEsol": 2.244, "RPBE": 2.126}, "barrier for exchange with a surface atom": {"r²SCAN+rVV10": 2.392, "PBEsol": 2.342, "RPBE": 2.074}, "adsorption energy": {"r²SCAN+rVV10": -6.175, "PBEsol": -7.045, "RPBE": -5.781}, "energy after an exchange, from the adatom's lowest site": {"r²SCAN+rVV10": -1.741}}, "agreement_between_methods": ["The barrier for hopping spans 0.163 eV among these 3 methods, or 7% of their mean size.", "The adsorption energy spans 1.264 eV among these 3 methods, or 20% of their mean size.", "Of the easiest hop and exchange, the easiest hop is lower in r²SCAN+rVV10 and PBEsol, while exchange is lower in RPBE.", "They agree on the sign of each energy that more than one of them gives."], "rates_per_second": {"about": "At 25, 100, 250 and 400 °C, for crossing one copy of that saddle from the site that its barrier counts from, by transition-state theory with no tunnelling or recrossing. Every method takes r²SCAN+rVV10's prefactors, which treat the adatom alone, on a held slab, as a quantum harmonic oscillator. The prefactors haven't been checked against measurements, and an error of 0.1 eV in a barrier changes a rate 49-fold at 25 °C and 5.6-fold at 400 °C.", "hopping, in the easiest direction": {"prefactor": "9.0e12, 8.9e12, 8.8e12, 8.8e12 (from vibrations of 2.7, 2.8 and 5.4 THz at the site, and 1.0 and 4.4 THz across the saddle)", "r²SCAN+rVV10": "1.8e-26, 1.1e-18, 7.8e-10, 6.4e-5", "PBEsol": "1.0e-25, 4.4e-18, 2.1e-9, 1.4e-4", "RPBE": "1.0e-23, 1.7e-16, 2.9e-8, 1.1e-3", "fastest_over_slowest": "5.7e2, 1.6e2, 37, 17"}, "exchange with a surface atom": {"prefactor": "9.0e12, 8.9e12, 8.8e12, 8.8e12 (assumed to be that for hopping in the easiest direction, so these rates may be tenfold off or more)", "r²SCAN+rVV10": "3.3e-28, 4.4e-20, 8.0e-11, 1.1e-5", "PBEsol": "2.3e-27, 2.1e-19, 2.4e-10, 2.6e-5", "RPBE": "7.8e-23, 8.6e-16, 9.2e-8, 2.6e-3", "fastest_over_slowest": "2.4e5, 2.0e4, 1.2e3, 2.4e2"}}, "routes_in_r²SCAN+rVV10": {"barrier for hopping, in the easiest direction": "Routes of this height span the whole plane. On the corrected potential one of them has 2 moves, of 3.3 and 2.1 Å, and advances by (-1.8, 5.1) Å.", "barrier for exchange with a surface atom": "On the corrected potential the In atom that is pushed out ends 4.9 Å from where the adatom was."}, "sites_and_saddles_in_r²SCAN+rVV10": {"lowest site": {"place": "0.3 Å from a threefold site", "nearest_neighbours_A": "2 Mo at 2.43, 1 Mo at 2.55", "height_over_the_clean_slab's_outermost_atom_A": 1.17, "most_displaced_atom_of_the_slab": "In, by 0.19 Å", "adatom's_Bader_charge_e": -0.18, "adatom's_Hirshfeld_moment_muB": 0.0, "change_in_the_work_function_eV": -0.43, "atoms_around_the_adatom_A": "W 0.00 0.00 0.00; Mo 0.50 1.57 -1.79; Mo -1.31 -0.99 -1.79; Mo 1.50 -1.06 -1.77; In -2.24 1.58 -0.99; In 3.25 1.57 -1.17; In -0.40 -3.59 -1.17; Mo -0.42 0.30 -3.95"}, "saddle of the hop": {"energy_over_the_lowest_site_eV": 2.289, "place": "the site atop an atom", "nearest_neighbours_A": "1 Mo at 2.20", "height_over_the_clean_slab's_outermost_atom_A": 1.38, "most_displaced_atom_of_the_slab": "Mo, by 0.14 Å", "adatom's_Bader_charge_e": -0.06, "adatom's_Hirshfeld_moment_muB": 1.84, "cell's_moment_muB": 1.58, "change_in_the_work_function_eV": -0.3, "adatom's_rough_share_of_the_motion_along_the_path": 0.88, "atoms_around_the_adatom_A": "W 0.00 0.00 0.00; Mo 0.02 -0.05 -2.20; In -0.89 2.55 -1.25; In 0.92 -2.62 -1.25; Mo -2.71 -0.04 -1.98; Mo 2.75 -0.05 -1.98; Mo 1.85 2.53 -2.05; Mo -1.81 -2.63 -2.06"}, "saddle of the exchange": {"energy_over_the_lowest_site_eV": 2.392, "nearest_neighbours_A": "1 Mo at 2.37, 1 Mo at 2.38", "height_over_the_clean_slab's_outermost_atom_A": 1.02, "most_displaced_atom_of_the_slab": "In, by 2.05 Å, with its neighbours 2 Mo at 2.77, 1 W at 2.87 Å", "adatom's_Bader_charge_e": -0.03, "adatom's_Hirshfeld_moment_muB": 0.91, "cell's_moment_muB": 0.77, "change_in_the_work_function_eV": -0.21, "adatom's_rough_share_of_the_motion_along_the_path": 0.55, "atoms_around_the_adatom_A": "W 0.00 0.00 0.00; Mo 1.50 0.82 -1.65; Mo -0.27 -1.68 -1.65; In -2.32 1.64 0.40; Mo 2.50 -1.77 -1.59; Mo 0.69 3.34 -1.62; Mo -2.92 -1.77 -1.62; Mo 0.66 -0.47 -3.83"}, "end of the exchange": {"energy_over_the_lowest_site_eV": -1.741, "nearest_neighbours_A": "2 Mo at 2.65, 2 Mo at 2.69, 2 Mo at 2.71, 1 In at 3.09, 1 Mo at 3.09, 1 Mo at 3.10, 2 Mo at 3.18", "height_over_the_clean_slab's_outermost_atom_A": -0.58, "most_displaced_atom_of_the_slab": "In, by 2.72 Å, with its neighbours 2 Mo at 2.78, 1 W at 3.09, 1 Mo at 3.14 Å", "place": "in the place of the atom that it pushed out", "adatom's_Bader_charge_e": -0.15, "adatom's_Hirshfeld_moment_muB": 0.0, "change_in_the_work_function_eV": -0.15, "atoms_around_the_adatom_A": "W 0.00 0.00 0.00; Mo 0.85 -2.51 -0.06; Mo 2.65 0.03 -0.06; Mo -2.69 -0.09 -0.06; Mo -0.81 2.56 -0.06; Mo -0.90 -1.30 -2.20; Mo 0.92 1.28 -2.20; In -1.78 1.26 2.19; Mo -1.78 1.26 -2.19; Mo 1.80 -1.27 -2.18; Mo 1.86 2.58 -0.04; Mo -1.81 -2.61 -0.04"}, "other site 1": {"energy_over_the_lowest_site_eV": 0.816, "nearest_neighbours_A": "1 Mo at 2.39, 2 Mo at 2.51, 1 In at 2.72", "height_over_the_clean_slab's_outermost_atom_A": 1.14, "most_displaced_atom_of_the_slab": "In, by 0.88 Å", "adatom's_Bader_charge_e": -0.17, "adatom's_Hirshfeld_moment_muB": 0.0, "change_in_the_work_function_eV": -0.36, "atoms_around_the_adatom_A": "W 0.00 0.00 0.00; Mo 0.89 1.26 -1.83; Mo -1.81 0.57 -1.63; Mo 1.14 -1.52 -1.63; In -1.53 -2.16 -0.61; Mo -0.21 -0.29 -3.92; Mo 3.51 1.07 -1.79; Mo -0.17 3.67 -1.79"}}, "clean_surface": {"work_function_eV": {"r²SCAN+rVV10": 4.65, "PBEsol": 4.61, "RPBE": 4.33}}, "free_atom": {"moment_muB": {"r²SCAN+rVV10": 6.0, "PBEsol": 6.0, "RPBE": 6.0}, "note": "Each is that method's lowest state, while the real atom has 4 unpaired electrons (by ASE's table)."}, "run_times": ["r²SCAN+rVV10 relaxation of a bulk metal in the DFT code (1 atoms): 9 s on 8 vCPUs (AMD EPYC).", "r²SCAN+rVV10 relaxation of a clean slab (64 atoms): 429 s on 16 vCPUs (AMD EPYC).", "search for sites and paths on the learned potential PET-MAD-S v1.6.0 (65 atoms): 180 s on 8 vCPUs (Intel Xeon).", "r²SCAN+rVV10 single points that steer the search in the DFT code, 8 runs (65 atoms): 175 to 408 s each on 16 vCPUs (AMD EPYC, Intel Xeon, Intel Xeon 6975P-C).", "search for sites and paths on the learned potential PET-OMAD-S v1.0.0, corrected to the DFT points so far, 3 runs (65 atoms): 228 to 315 s each on 8 vCPUs (AMD EPYC, Intel Xeon).", "r²SCAN+rVV10 points that settle a minimum, and its search for lower states, in the DFT code, 3 runs (65 atoms): 507 to 1,902 s each on 16 vCPUs (AMD EPYC, Intel Xeon).", "r²SCAN+rVV10 points that settle a saddle, and its search for lower states, in the DFT code, 2 runs (65 atoms): 906 to 1,050 s each on 16 vCPUs (Intel Xeon 6975P-C).", "r²SCAN+rVV10 single point of a clean slab, with the search for lower states, in the DFT code (64 atoms): 365 s on 16 vCPUs (AMD EPYC).", "r²SCAN+rVV10 states of a free atom in the DFT code (1 atoms): 31 s on 8 vCPUs (AMD EPYC).", "r²SCAN+rVV10 single points for the adatom's vibrations in the DFT code, 2 runs (65 atoms): 374 to 928 s each on 16 vCPUs (AMD EPYC 9755, Intel Xeon 6975P-C).", "PBEsol relaxation of a bulk metal in the DFT code (1 atoms): 7 s on 8 vCPUs (AMD EPYC).", "PBEsol relaxation of a clean slab, 2 runs (64 atoms): 28 to 211 s each on 16 vCPUs (AMD EPYC).", "PBEsol single point of a clean slab, with the search for lower states, in the DFT code (64 atoms): 180 s on 16 vCPUs (AMD EPYC).", "PBEsol states of a free atom in the DFT code (1 atoms): 13 s on 8 vCPUs (AMD EPYC).", "PBEsol points that settle a minimum, and its search for lower states, in the DFT code (65 atoms): 213 s on 16 vCPUs (AMD EPYC).", "PBEsol points that settle a saddle, and its search for lower states, in the DFT code, 2 runs (65 atoms): 503 to 638 s each on 16 vCPUs (AMD EPYC, Intel Xeon).", "RPBE relaxation of a bulk metal in the DFT code (1 atoms): 7 s on 8 vCPUs (AMD EPYC).", "RPBE relaxation of a clean slab, 2 runs (64 atoms): 25 to 210 s each on 16 vCPUs (AMD EPYC).", "RPBE single point of a clean slab, with the search for lower states, in the DFT code (64 atoms): 216 s on 16 vCPUs (AMD EPYC).", "RPBE states of a free atom in the DFT code (1 atoms): 13 s on 8 vCPUs (AMD EPYC).", "RPBE points that settle a minimum, and its search for lower states, in the DFT code (65 atoms): 567 s on 16 vCPUs (Intel Xeon).", "RPBE points that settle a saddle, and its search for lower states, in the DFT code, 2 runs (65 atoms): 753 to 1,900 s each on 16 vCPUs (Intel Xeon, Intel Xeon 6975P-C)."]}